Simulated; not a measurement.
{"formula": "Sr3InTi2O9", "space_group": "P-3m1", "property": "orbital make-up of the electronic states", "method": {"name": "r²SCAN, with Löwdin's projections of the states", "program": "our DFT code", "known_error": "In our tests on 61 crystals, our DFT code and VASP agreed within 0.05 eV on a centre and 1 point on a share nine times in ten, but another choice of orbitals often changes a share by 10 to 60% of itself, and typically moves a centre by 0.1 eV, or by 0.3 for an early metal's d and 0.7 for a metal's p."}, "notes": ["Our DFT code projects the states on free atoms' orbitals, made orthogonal by Löwdin's method, and our own script averages over energy, so counts and shares are approximate.", "A shell's centre is the mean energy of the middle 80% of its filled states, over all its element's atoms, and its marks are the means around their 10% and 90% points. Its count includes its share of the bonds, so a formally empty shell has one too.", "What a shell has below the lowest energy that is counted, as in the 2s bands of N, O and F, is left out, so its count can be short.", "Energies are from the Fermi level, and states are counted down to −12 eV, or −17 for In 5s. A shell may have gaps between its marks, so its centre is a mean and needn't be a level. Weight in a distant band can pull a mark far out, and the centre too.", "Densities of states are of both spins, and are converged to about 5%, except beside narrow peaks and in dips. Those at the Fermi level are averaged over about 0.1 eV, so beside a steep edge they take in its tail.", "The rest of the states lies in shells that aren't named, such as most elements' outer s, or in no orbital, as between the atoms. Most metals' empty p shells aren't projected on, so their neighbours' counts and shares take in part of that weight.", "The empty d shell of Sr is projected on for the shares, and not for the counts.", "The d shell of Sr is wide enough to take in part of the neighbours' states, so its weight at the Fermi level can be too high.", "These states are calculated without spin–orbit coupling, which would split In 5p.", "The remaining notes are on the crystal's structure and ground state.", "r²SCAN can give a metal moments that are too large, or that the real one lacks, and can choose the wrong order."], "caution": "The crystal's structure or ground state is in some doubt; see the notes after the results.", "values": {"filled_shells": {"In 5s": {"electrons_per_atom": 0.5, "centre_eV": -5.33, "lower_mark_eV": -5.4, "upper_mark_eV": -4.6}, "In 5p": {"electrons_per_atom": 0.7, "centre_eV": -3.36, "lower_mark_eV": -4.0, "upper_mark_eV": -1.3}, "Ti 3d": {"electrons_per_atom": 2.0, "centre_eV": -3.02, "lower_mark_eV": -4.1, "upper_mark_eV": -1.6}, "O 2p": {"electrons_per_atom": 5.0, "centre_eV": -1.92, "lower_mark_eV": -3.8, "upper_mark_eV": -0.4}}, "states_at_the_fermi_level_per_eV_per_atom": 0.31, "mean_states_per_eV_per_atom_in_ranges_from_the_fermi_level": {"−1.5 to 0 eV": 0.92, "−0.3 to 0 eV": 0.69, "0 to 0.3 eV": 0.22, "0 to 1.5 eV": 0.045}, "shares_at_the_fermi_level_percent": {"O 2p": 96, "Sr 4d": 2, "the rest": 1}, "states_at_the_fermi_level_per_eV_per_atom_of_its_element": {"Sr 4d": 0.029, "In 5s": 0.0, "In 5p": 0.01, "Ti 3d": 0.006, "O 2p": 0.5}}, "structure": {"cell": {"a": 5.652, "c": 6.956}, "sites": [["Sr", "1a", 0, 0, 0], ["Sr", "2d", "1/3", "2/3", 0.3244], ["In", "1b", 0, 0, 0.5], ["Ti", "2d", "1/3", "2/3", 0.8314], ["O", "3e", 0.5, 0, 0], ["O", "6i", 0.1729, 0.8271, 0.68]], "relaxed_in": "r²SCAN", "starting_structure": "a calculated one from the Alexandria database"}, "ground_state": {"method": "r²SCAN", "program": "our DFT code", "energy_above_hull_meV_per_atom": 78, "magnetic_order": "ferromagnetic", "kind_of_order_is_decided_in_this_method": false}, "notes_on_the_results": {"notes": ["Within 1.5 eV of the Fermi level the density of states, per eV and atom and averaged over about 0.1 eV, is highest (1.06) at −0.50 eV. It stays above half of that from −1.98 to −0.08 eV, which reaches beyond those 1.5 eV. Within 1.5 eV of the Fermi level it is lowest (0.000) at the upper end of that range.", "The remaining notes are on the crystal's structure and ground state.", "The magnetic order is undecided, since the lowest states are too close to rank with confidence.", "The ground state's Fermi level lies about 0.3 eV below a gap of about 3.1 eV, with 1 hole between them for every 15 atoms. The crystal's carriers and moments are those of holes in its anions' p bands. A functional without exact exchange spreads such holes too far, and so can a hybrid on the same symmetric structure. A real crystal would probably trap them, on single anions or in bonds between two, and not be a magnetic metal."]}, "run_times": {"this_property": ["Our DFT code, r²SCAN single point with density of states, 2 runs (15 atoms, 245 k-points, 1,960-point k-mesh for the density of states, spin-polarised): 44 to 53 s each on 16 vCPUs (AMD EPYC).", "Of these, the runs added for the analysis of the shells (methods run: r²SCAN) used 14 vCPU-minutes.", "Of these, the runs added for the analysis of the Fermi level (methods run: r²SCAN) used 12 vCPU-minutes.", "A calculation may also rest on runs that weren't added for it."]}}